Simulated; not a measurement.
{"formula": "Ta5Nb2V", "space_group": "Pbam", "property": "orbital make-up of the electronic states", "method": {"name": "r²SCAN, with Löwdin's projections of the states", "program": "our DFT code", "known_error": "In our tests on 61 crystals, our DFT code and VASP agreed within 0.05 eV on a centre and 1 point on a share nine times in ten, but another choice of orbitals often changes a share by 10 to 60% of itself, and typically moves a centre by 0.1 eV, or by 0.3 for an early metal's d and 0.7 for a metal's p."}, "notes": ["Our DFT code projects the states on free atoms' orbitals, made orthogonal by Löwdin's method, and our own script averages over energy, so counts and shares are approximate.", "A shell's centre is the mean energy of the middle 80% of its filled states, over all its element's atoms, and its marks are the means around their 10% and 90% points. Its count includes its share of the bonds, so a formally empty shell has one too.", "Energies are from the Fermi level, and states are counted down to −17 eV. A shell may have gaps between its marks, so its centre is a mean and needn't be a level. Weight in a distant band can pull a mark far out, and the centre too.", "Densities of states are of both spins, and are converged to about 5%, except beside narrow peaks and in dips. Those at the Fermi level are averaged over about 0.1 eV, so beside a steep edge they take in its tail.", "The rest of the states lies in shells that aren't named, such as most elements' outer s, or in no orbital, as between the atoms. Most metals' empty p shells aren't projected on, so their neighbours' counts and shares take in part of that weight.", "These states are calculated without spin–orbit coupling, which would split Ta 5d.", "The remaining notes are on the crystal's structure and ground state.", "A non-collinear magnetic order, of which none was calculated, may be lower.", "r²SCAN can give a metal moments that are too large, or that the real one lacks, and can choose the wrong order."], "values": {"filled_shells": {"Ta 5d": {"electrons_per_atom": 4.0, "centre_eV": -1.74, "lower_mark_eV": -3.6, "upper_mark_eV": -0.3}, "Nb 4d": {"electrons_per_atom": 4.3, "centre_eV": -1.77, "lower_mark_eV": -3.7, "upper_mark_eV": -0.4}, "V 3d": {"electrons_per_atom": 3.8, "centre_eV": -1.47, "lower_mark_eV": -3.1, "upper_mark_eV": -0.3}}, "states_at_the_fermi_level_per_eV_per_atom": 1.16, "mean_states_per_eV_per_atom_in_ranges_from_the_fermi_level": {"−1.5 to 0 eV": 1.45, "−0.3 to 0 eV": 1.4, "0 to 0.3 eV": 1.01, "0 to 1.5 eV": 0.65}, "shares_at_the_fermi_level_percent": {"Ta 5d": 54, "Nb 4d": 20, "V 3d": 11, "the rest": 15}, "states_at_the_fermi_level_per_eV_per_atom_of_its_element": {"Ta 5d": 1.01, "Nb 4d": 0.94, "V 3d": 0.98}}, "structure": {"cell": {"a": 6.559, "b": 13.116, "c": 3.283}, "sites": [["Ta", "2a", 0, 0, 0], ["Ta", "4g", 0.005, 0.25, 0], ["Ta", "4h", 0.2422, 0.6227, 0.5], ["Nb", "4h", 0.2497, 0.3763, 0.5], ["V", "2c", 0, 0.5, 0]], "relaxed_in": "r²SCAN", "starting_structure": "a calculated one from the Alexandria database"}, "ground_state": {"method": "r²SCAN", "program": "our DFT code", "energy_above_hull_meV_per_atom": 47, "magnetic_order": "antiferromagnetic"}, "notes_on_the_results": {"notes": ["Within 1.5 eV of the Fermi level the density of states, per eV and atom and averaged over about 0.1 eV, is highest (1.89) at the lower end of that range. Within 1.5 eV of the Fermi level it is lowest (0.32) at +1.20 eV."]}, "run_times": {"this_property": ["Our DFT code, r²SCAN single point with density of states (32 atoms, 108 k-points, 605-point k-mesh for the density of states, spin-polarised): 6.6 min on 16 vCPUs (AMD EPYC)."]}}